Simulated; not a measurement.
{"formula": "K3HgF7", "space_group": "Cm", "property": "electric field gradients and quadrupole couplings", "method": {"name": "r²SCAN", "program": "dft", "known_error": "These runs use the DFT code's usual PAW data, as the ground state did."}, "notes": ["The gradients are for atoms at rest. Vzz is the tensor's principal value of largest size. A coupling is the size of eQVzz/h, for the isotope's tabulated quadrupole moment Q (Stone, IAEA, INDC(NDS)-0833, 2021). A site's number counts its element's sites in the structure's order.", "Spin–orbit coupling is left out, which can move the gradients at and beside Hg. In our tests it moved some heavy elements' by next to nothing, and Bi's in Bi₂Se₃ by over half.", "We haven't compared a gradient at Hg with measurement, so the known error doesn't cover it.", "The gradients are those of the magnetic state, whose order, uneven filling of the orbitals or slight distortion can give a site a gradient or an asymmetry that the structure's symmetry forbids. Where it makes a site's atoms differ, the largest is given. An NQR line leaves out the hyperfine field of that order, which would split it.", "The remaining notes are on the crystal's structure and ground state.", "r²SCAN can choose the wrong magnetic order, or give one to a crystal that really has none."], "caution": "The crystal's structure or ground state is in some doubt; see the notes after the results.", "structure": {"cell": {"a": 7.341, "b": 8.122, "c": 6.753, "beta": 108.38}, "sites": [["K", "2a", 0, 0, 0], ["K", "4b", 0.0182, 0.266, 0.5369], ["Hg", "2a", 0.4912, 0, 0.0466], ["F", "2a", 0.3458, 0, 0.2803], ["F", "2a", 0.635, 0, 0.8182], ["F", "2a", 0.8429, 0, 0.6031], ["F", "4b", 0.1598, 0.3072, 0.2107], ["F", "4b", 0.3159, 0.1781, 0.8569]], "relaxed_in": "r²SCAN", "starting_structure": "a calculated one from the Alexandria database"}, "values": {"sites": {"K1": {"Vzz_1e21_V_per_m2": -3.94, "asymmetry": 0.52, "isotope": "39K", "quadrupole_coupling_size_MHz": 5.74, "highest_NQR_line_MHz": 3.0}, "K2": {"Vzz_1e21_V_per_m2": 2.93, "asymmetry": 0.35, "isotope": "39K", "quadrupole_coupling_size_MHz": 4.27, "highest_NQR_line_MHz": 2.18}, "Hg": {"Vzz_1e21_V_per_m2": 4.69, "asymmetry": 0.43, "Vzz_axis": "at 52° to its shortest bond (to F)", "isotope": "201Hg", "quadrupole_coupling_size_MHz": 43.9, "highest_NQR_line_MHz": 22.6}, "F1": {"Vzz_1e21_V_per_m2": 14.8, "asymmetry": 0.05}, "F2": {"Vzz_1e21_V_per_m2": 21.6, "asymmetry": 0.05}, "F3": {"Vzz_1e21_V_per_m2": 10.4, "asymmetry": 0.07}, "F4": {"Vzz_1e21_V_per_m2": 19.9, "asymmetry": 0.09}, "F5": {"Vzz_1e21_V_per_m2": 18.9, "asymmetry": 0.05}}}, "ground_state": {"method": "r²SCAN", "program": "dft", "energy_above_hull_meV_per_atom": 44, "magnetic_order": "ferromagnetic", "kind_of_order_is_decided_in_this_method": false}, "notes_on_the_results": {"notes": ["The remaining notes are on the crystal's structure and ground state.", "The crystal's relaxation moved far from the starting structure.", "The magnetic order is undecided, since the lowest states are too close to rank with confidence.", "At its size, the gap in r²SCAN is typically 20 to 40% too narrow, by our tests, and can be under half the real one."]}, "run_times": {"this_property": ["r²SCAN single point with electric field gradients (11 atoms, 200 k-points, spin-polarised): 86 s on 4 vCPUs (Intel Xeon)."]}}